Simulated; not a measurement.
{"formula": "Cu2ZnGeS4", "space_group": "Pmn2_1", "property": "point defect", "of": {"defect": "Cr on Zn's site"}, "method": {"name": "HSE06 supercell at one k-point, with the atoms held where r²SCAN left them after a search in PBEsol, and corrected for its size", "program": "VASP 6.6.1, with our DFT code for the band gap and the permittivities, and pydefect 0.10.1 for the correction", "known_error": "Twelve levels of V to Ni in five semiconductors, none an oxide or halide, lay 0.2 eV too near the valence band on average and up to 0.75."}, "notes": ["Charges from +4 to −4 were calculated, in a supercell of 64 atoms whose images lie 11.6 Å apart. There, at one mean-value k-point, away from Γ, VASP relaxed 50 defect structures with PBEsol, and then, with r²SCAN, the best at each charge that the defect held. A relaxation stops, often at its first step in the second functional, once it is predicted to gain under 4 meV more in the first or 8 meV in the second, and that gain is counted. One that runs out of steps may have up to 50 meV left. The size correction (after Kumagai and Oba) uses a static permittivity of 9.3 to 10.2 by axis.", "Where Cr has a partly filled d or f shell, its levels are less sure, since its structures and spins are r²SCAN's, and a hybrid too can misplace such a shell.", "Only the nearest neighbours are listed, so longer bonds may be left out.", "The remaining notes are on the crystal's structure and ground state.", "A real form can lie above another if it is made at high pressure or temperature. DFT can also misrank two forms, as r²SCAN puts rutile above anatase, and hcp Co above bcc.", "r²SCAN puts Cu's and Ag's filled d levels too high, so such a compound's gap is typically 0.6 to 1.1 eV too narrow, and can close."], "caution": "The crystal's structure or ground state is in some doubt; see the notes after the results.", "values": {"host_band_gap_eV": 1.77, "stable_charges": [0, -1], "transition_levels": [{"charges": "0/-1", "above_valence_band_eV": 1.46, "below_conduction_band_eV": 0.31}]}, "structure": {"cell": {"a": 7.414, "b": 6.482, "c": 6.17}, "sites": [["Cu", "4b", 0.2492, 0.17, 0], ["Zn", "2a", 0, 0.3437, 0.4924], ["Ge", "2a", 0, 0.6672, 0.9924], ["S", "2a", 0, 0.341, 0.8723], ["S", "2a", 0, 0.678, 0.3571], ["S", "4b", 0.2441, 0.8379, 0.8686]], "relaxed_in": "r²SCAN", "starting_structure": "a calculated one from the Materials Project"}, "ground_state": {"method": "r²SCAN", "program": "our DFT code", "energy_above_hull_meV_per_atom": 6, "magnetic_order": "none"}, "notes_on_the_results": {"notes": ["VASP then ran HSE06 on three of the defect's structures and on the perfect cell, with the atoms held. Those are the states that were stable in r²SCAN or might become so, and the hybrid hasn't tested any other charge. The valence-band top is the perfect cell's highest level, moved by r²SCAN's step from its k-point to the true top, and the gap of 1.8 eV is HSE06's by our DFT code.", "As the Fermi level rises through the gap, the defect's charge goes from 0 to −1. (0/−1) lies 1.46 eV above the valence-band top and 0.31 eV below the conduction-band bottom. No positive state was found to be stable in the gap (though the crossing (+1/0) lies only 0.05 eV inside the valence band).", "Counting from the valence-band top, the study from r²SCAN's energies, in the same gap, has (+1/0) at 0.61 eV; (0/−1) at 1.42 eV.", "At a charge of 0, with four unpaired electrons and 94% of the atoms' spin on one Cr, it has 4 S at 2.35 to 2.43 Å, where Zn had 4 S at 2.32 to 2.36 Å. At a charge of −1, with five unpaired electrons and 91% of the atoms' spin on one Cr, it has 4 S at 2.39 to 2.43 Å, where Zn had 4 S at 2.32 to 2.36 Å.", "The remaining notes are on the crystal's structure and ground state.", "The crystal lies 6 meV per atom above another structure of this formula, one from our own calculations in space group I-4."]}, "run_times": {"this_property": ["Our DFT code, r²SCAN single point (16 atoms, 36 k-points): 16 s on 4 vCPUs (AMD EPYC).", "Our DFT code, HSE06 single point with band energies (16 atoms, 54 k-points, bands at 1 k-point): 2.0 min on 16 vCPUs (AMD EPYC).", "Our DFT code, r²SCAN single point with band energies (16 atoms, 64 k-points, bands at 4 k-points): 22 s on 4 vCPUs (AMD EPYC).", "Our DFT code, r²SCAN DFPT Γ-point phonons, permittivity and Born charges with their ground state (16 atoms, 96 k-points, 294-point k-mesh for the density and further k-points of its own for the field's response): 3.4 min on 16 vCPUs (AMD EPYC).", "pydefect, finite-size charge corrections, 53 runs: 2 to 3 s each on 4 vCPUs, summing to 1.9 min.", "Its runs, timed or not, include those on the perfect crystal, and the semilocal search for the defect's structures."]}}